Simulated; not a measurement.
{"formula": "KTl5Cl6", "space_group": "C2/m", "property": "effective masses", "method": {"name": "r²SCAN+rVV10 without spin–orbit coupling or phonons, as the bare bands' conductivity masses, averaged over each edge's carriers at 300 K", "program": "The DFT code and BoltzTraP2 26.3.1", "known_error": "Without spin–orbit coupling, masses in compounds of Tl, Pb, Bi, Po or At can be far off, and in our tests on two lead chalcogenides were about four times the measured ones or more."}, "notes": ["A carrier's mass is the harmonic mean over directions.", "The distance to the next band is the least at one k-point, among the states within 0.1 eV of the edge.", "Spin–orbit coupling on its heavy atoms can change the masses markedly.", "Coordinates of k are in the reciprocal axes of the conventional cell.", "The remaining notes are on the crystal's structure and ground state.", "Without spin–orbit coupling, the gap in r²SCAN+rVV10 of a halide of Tl or Pb is typically about 10% too narrow.", "With spin–orbit coupling a gap in r²SCAN+rVV10 is usually too narrow, so it needn't be nearer the real one than the gap without."], "structure": {"cell": {"a": 7.782, "b": 13.42, "c": 7.758, "beta": 109.35}, "sites": [["K", "2a", 0, 0, 0], ["Tl", "2d", 0, 0.5, 0.5], ["Tl", "4g", 0, 0.3345, 0], ["Tl", "4h", 0, 0.1694, 0.5], ["Cl", "4i", 0.2399, 0, 0.7477], ["Cl", "8j", 0.2428, 0.1628, 0.2428]], "relaxed_in": "r²SCAN+rVV10", "starting_structure": "a calculated one from the Alexandria database"}, "values": {"electron_mass_mₑ": 0.44, "electron_masses_by_direction_mₑ": {"at 2° from c": 0.42, "along b": 0.44, "at 2° from the normal to the bc plane": 0.46}, "electron_density_of_states_mass_mₑ": 0.9, "effective_density_of_conduction_states_at_300_K_per_cm3": 2.1e+19, "conduction_bottom_at": "zone-boundary point k = (0.5, 0.5, −0.5)", "distance_to_the_next_conduction_band_eV": 0.82, "hole_mass_mₑ": 0.8, "hole_masses_by_direction_mₑ": {"along [10−1]": 0.57, "along [101]": 0.79, "along b": 1.4}, "hole_density_of_states_mass_mₑ": 1.6, "effective_density_of_valence_states_at_300_K_per_cm3": 5.1e+19, "valence_top_at": "zone-boundary point k = (0, 1, 0)", "distance_to_the_next_valence_band_eV": 0.31}, "ground_state": {"method": "r²SCAN+rVV10", "program": "dft", "energy_above_hull_meV_per_atom": 32, "magnetic_order": "none"}, "run_times": {"this_property": ["r²SCAN+rVV10 single point with band energies, 6 runs (12 atoms, 3×3×3 k-mesh): from 8 s (bands at 46 k-points) to 23 s (bands at 320 k-points) on 16 vCPUs (Intel Xeon), summing to 1.7 min.", "BoltzTraP2, band interpolation and Boltzmann transport (12 atoms, 3 bands, 572 irreducible k-points): 16 s on 4 vCPUs (Intel Xeon).", "Together these used 29 vCPU-minutes."]}}